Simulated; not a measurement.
{"formula": "Pd(IO3)2", "space_group": "Pbca", "property": "the gap in a hybrid made for molecules, with unscreened exchange at long range", "method": {"name": "a long-range corrected hybrid, starting from the crystal as relaxed in r²SCAN+rVV10", "program": "dft", "settings": {"hybrid": "CAM-B3LYP"}, "run_in": "CAM-B3LYP", "as_run": ["The DFT code calculated the crystal as relaxed in r²SCAN+rVV10, with no atom moved, in CAM-B3LYP, which has 19% exact exchange at short range and 65% at long range, with parameters fitted to molecules."], "in_general": "CAM-B3LYP (Yanai et al., 2004) and LC-ωPBE (Vydrov and Scuseria, 2006) lack a crystal's screening. Spin–orbit coupling and zero-point motion are left out. Allowing for those, in our tests CAM-B3LYP's gaps were 1 to 3 eV too wide in semiconductors and main-group oxides, and LC-ωPBE's 4 to 5, reaching 5 and 7 with partly filled d shells. CAM-B3LYP was within about 1 eV in alkali halides and alkaline-earth fluorides. The DFT code gives the levels and the moments. Our own scripts find the band edges, taking levels between the k-mesh's points from a like hybrid of shorter range."}, "notes": ["The DFT code calculated the crystal as relaxed in r²SCAN+rVV10, with no atom moved, in CAM-B3LYP, which has 19% exact exchange at short range and 65% at long range, with parameters fitted to molecules."], "structure": {"cell": {"a": 5.858, "b": 5.947, "c": 14.876}, "sites": [["Pd", "4a", 0, 0, 0], ["I", "8c", 0.0355, 0.076, 0.3482], ["O", "8c", 0.1178, 0.6764, 0.6054], ["O", "8c", 0.1849, -0.0138, 0.4495], ["O", "8c", 0.2429, 0.7216, 0.2853]], "relaxed_in": "r²SCAN+rVV10", "starting_structure": "a measured one from the Crystallography Open Database"}, "values": {"band_gap_by_CAM-B3LYP_in_eV": 6.16}, "notes_on_the_results": {"notes": ["Band gap (CAM-B3LYP): 6.16 eV, indirect, from the zone-boundary point k = (0.5, 0.5, 0.5) to a point near k = (0, 0.25, 0). The least direct gap is 6.31 eV, at a point near k = (0, 0.19, 0). r²SCAN+rVV10's own gap is 1.37 eV, and its least direct gap is 1.53 eV. Here k is in the reciprocal axes of the conventional cell."]}, "run_times": {"this_calculation": ["CAM-B3LYP single point (36 atoms, 36 k-points): 4.1 min on 32 vCPUs (AMD EPYC).", "The DFT code, double-range-separated hybrid single point with band energies (36 atoms, 36 k-points, bands at 7 k-points): 5.2 min on 32 vCPUs (AMD EPYC).", "Together these used 5.0 vCPU-hours."]}}